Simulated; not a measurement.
{"formula": "BN", "space_group": "R3m", "property": "Seebeck coefficient against doping and temperature", "of": {"carriers": "holes"}, "method": {"name": "Boltzmann equation at a constant relaxation time, on r²SCAN's bands with spin–orbit coupling and without rVV10", "program": "The DFT code and BoltzTraP2 26.3.1", "known_error": "In our only tests with gaps over 1 eV in r²SCAN, on three oxides and TiCoSb, whose gaps reach 2.2 eV, it fell short of all 14 measured coefficients, typically by a third."}, "notes": ["BoltzTraP2 interpolated the bands from 789 k-points that symmetry leaves distinct, and misses further points near the edges by about 1 meV.", "Each mass is that of one parabolic band with as many holes and the same conductivity or Seebeck coefficient.", "The values without an axis are for grains of all orientations side by side.", "While one sign of carrier conducts, the coefficient depends on how the relaxation time changes with energy, and not on its length. The second set of values has scattering in proportion to the density of states, which in doped crystals missed measurements by more, nearly always falling short, and sometimes had the wrong sign.", "Doping only moves the Fermi level in the static crystal's bands, which is crude at 10²¹ per cm³. Phonon drag and polarons are left out, and whether the crystal can be so doped or so heated isn't calculated.", "The remaining notes are on the crystal's structure and ground state.", "The gap in r²SCAN+rVV10 is typically 20 to 30% too narrow, by our tests."], "caution": "Some of these results are doubtful; see the notes after them.", "structure": {"cell": {"a": 2.5, "c": 9.759}, "sites": [["B", "3a", 0, 0, 0], ["N", "3a", 0, 0, 0.333]], "relaxed_in": "r²SCAN+rVV10", "starting_structure": "a calculated one from the Materials Project"}, "values": {"net_doping_per_cm3": [1e+18, 1e+19, 1e+20, 1e+21], "seebeck_coefficient_microvolt_per_K": {"300 K": [698, 500, 302, 110], "600 K": [761, 562, 364, 168], "900 K": [798, 600, 402, 205]}, "seebeck_coefficient_with_scattering_by_density_of_states_microvolt_per_K": {"300 K": [688, 490, 293, 106], "600 K": [752, 553, 355, 159], "900 K": [786, 588, 389, 192]}, "seebeck_coefficient_by_axis_microvolt_per_K": {"a": {"300 K": [698, 500, 302, 110], "600 K": [760, 562, 364, 168], "900 K": [797, 599, 401, 204]}, "c": {"300 K": [701, 502, 304, 113], "600 K": [766, 567, 369, 174], "900 K": [806, 608, 410, 214]}}, "conductivity_over_relaxation_time_1e18_per_ohm_m_s": {"300 K": [0.03, 0.3, 3.0, 29], "600 K": [0.029, 0.29, 2.9, 29], "900 K": [0.029, 0.29, 2.9, 28]}, "conductivity_over_relaxation_time_by_axis_1e18_per_ohm_m_s": {"a": {"300 K": [0.041, 0.41, 4.1, 41], "600 K": [0.04, 0.4, 4.0, 40], "900 K": [0.04, 0.4, 3.9, 39]}, "c": {"300 K": [0.0069, 0.069, 0.69, 6.9], "600 K": [0.0069, 0.069, 0.69, 7.0], "900 K": [0.007, 0.07, 0.7, 7.0]}}, "fermi_level_below_the_valence_band_top_eV": {"300 K": [-0.15, -0.09, -0.03, 0.06], "600 K": [-0.35, -0.23, -0.11, 0.04], "900 K": [-0.56, -0.38, -0.2, 0.01]}, "conductivity_mass_in_electron_masses": {"300 K": [0.94, 0.94, 0.94, 0.96], "600 K": [0.96, 0.96, 0.96, 0.97], "900 K": [0.98, 0.98, 0.98, 0.99]}, "seebeck_mass_in_electron_masses": {"300 K": [4.9, 4.9, 4.8, 4.1], "600 K": [4.0, 4.0, 3.9, 3.6], "900 K": [3.5, 3.5, 3.5, 3.3]}, "highest_power_factor_over_relaxation_time_1e10_W_per_m_K2_s": {"300 K": 41, "600 K": 82, "900 K": 120}, "doping_at_that_power_factor_per_cm3": {"300 K": 5e+20, "600 K": 1e+21, "900 K": 1e+21}, "seebeck_coefficient_at_that_power_factor_microvolt_per_K": {"300 K": 165, "600 K": 168, "900 K": 205}, "gap_of_these_bands_eV": 4.65}, "ground_state": {"method": "r²SCAN+rVV10", "program": "dft", "energy_above_hull_meV_per_atom": 0, "magnetic_order": "none"}, "notes_on_the_results": {"notes": ["The bands have a gap of 4.65 eV, against a gap of 4.65 eV without spin–orbit coupling.", "Within 0.3 eV of their top, the valence bands have maxima at a point near k = (0.31, 0.31, 0) (2 valleys). Here k is in the reciprocal axes of the conventional cell. Valleys with a barrier of under 15 meV between them count as one.", "The highest power factor is sought among the dopings of 10¹⁷ to 10²¹ per cm³ that give the coefficient the carriers' own sign, and leave the Fermi level within 0.5 eV of the gap. At 600 and 900 K it is still rising at one of those limits."]}, "run_times": {"this_property": ["r²SCAN single point, 2 runs (2 atoms): 5 s (675 k-points) and 6 s (2,560 k-points) on 4 vCPUs (AMD EPYC).", "r²SCAN single point with band energies, 3 runs (2 atoms, 675 k-points): from 4 s to 5 s (both of those: bands at 30 k-points) on 4 vCPUs (AMD EPYC), summing to 14 s.", "r²SCAN+SOC single point with band energies, 3 runs (2 atoms, 675 k-points): from 7 s (bands at 300 k-points) to 8 s (bands at 264 k-points) on 4 vCPUs (AMD EPYC), summing to 22 s.", "BoltzTraP2, band interpolation and Boltzmann transport (2 atoms, 4 bands, 789 irreducible k-points): 31 s on 4 vCPUs (AMD EPYC).", "BoltzTraP2, band interpolation and search for valleys (2 atoms, 4 bands, 789 irreducible k-points): 27 s on 4 vCPUs (AMD EPYC).", "Together these used 7.0 vCPU-minutes."]}}